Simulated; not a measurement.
{"step": "Ni(PF3)4* → Ni(PF3)3* + PF3*", "covered_by": "H*, 18 in the cell, or 11.0 a nm²", "face": "NiAl(110)", "about": "Part of a network of reactions for the thermal atomic layer deposition of NiAl on itself. The slab was cut from the crystal at rev-vdW-DF2's lattice (a = 2.881 Å), and is 6.2 Å thick, with its lowest 50% of atoms held and Al and Ni outermost. In rev-vdW-DF2 it had the lowest surface energy of 8 endings of 5 low-index faces that aren't polar, each in its smallest cell, at chemical potentials midway between those of the film's equilibria with its two neighbouring solids. In rev-vdW-DF2's tests of this slab with Cl, CO and an adatom, a finer k-mesh than the energies' moved an energy of adsorption by up to 0.02 eV (1.2%), a wider cell (where the site was the same) by 0.01 eV (1.1%), and more held layers by 0.04 eV (2.9%), where the percentages are of those energies' mean size.", "method": "Plane-wave PAW DFT in our DFT code. rev-vdW-DF2 made the structures and vibrations, from starts that learned potentials proposed, and r²SCAN+rVV10, optB88-vdW and RPBE are single points on those structures. optB88-vdW is close kin to rev-vdW-DF2, so their agreement shows little. RPBE has no dispersion, so it binds large fragments too weakly, to the slab and to each other. A star marks what is adsorbed. Energies are electronic, with no zero-point energy unless they say so. PET-MAD ran with D3 dispersion. The slab is Al56Ni56, with its lowest 56 atoms held, in a cell of 1.64 nm² by 27.5 Å, with a dipole correction. Its k-mesh is 2×2 shifted for structures and 3×3 for energies, which are extrapolated from a Gaussian smearing of 0.2 eV. Each energy had a search for lower electronic states. rev-vdW-DF2's also tested for a magnet, and the other methods have spin only where it found one. In a bond or a structure the slab's atoms are marked (s) and the layer's (l), and z is from the slab's highest atom under the layer alone. Atoms count as bonded within 1.22 times the sum of their covalent radii plus 0.1 Å, and hollows of different stacking aren't told apart. Wavenumbers are with the slab held still, so by the reduced mass the stretch of a bond to one of its atoms is too low, by up to about half where that atom is much the lighter. The layer is held still too, so the stretch of a heavy atom's bond to one of its light atoms can be several times too low. The layer's copies are spectators, and whatever the equation names is added to them. Every structure has that same count, which stay whole on the slab but are arranged anew, and its energy is taken against the layer alone, as its own search arranged it, which needn't be the lowest way. What is added can squeeze the spectators into the rest of a small cell, which can cost more than on a wide face at this coverage. Only a metal atom that is added, bare or in a complex, may bond to spectators, and not if one of its ligands is their like. Any other bond to one counts as another species, and so as another step. Whether such a layer would form, or last at a process's temperature, isn't tested here. Each reactant and product is at its lowest found, in a cell of its own with the whole layer. But Ni(PF3)4* was sought by landing the free molecule, so a lower form may lie behind a barrier. A path may pass through such a form, and the values still count from the given one.", "the_layer_alone_in_rev-vdW-DF2": {"copies_by_their_bonds": {"H to 1 Al and 2 Ni": 13, "H to 1 Al and 1 Ni": 3, "H to 2 Al and 1 Ni": 2}}, "search": "The learned potential PET-MAD began 18 scans and 40 guesses with the bonds half made, tried tops in 80 further arrangements of the spectators, and refined the lowest. DFT tried 3 of its lowest paths, and a lower one may exist. Moves between sites, of the spectators too, are taken to be faster than the step.", "known_errors": ["Against 15 barriers of small molecules on Ru, Rh, Ir and NiAl, derived from measurements (three are those of functionals that match molecular beams, one of them RPBE), the mean absolute error was 0.41 eV (46% of the mean size) in rev-vdW-DF2, 0.50 (55%) in r²SCAN+rVV10, 0.35 (39%) in optB88-vdW and 0.16 (18%) in RPBE. On average rev-vdW-DF2 put the 7 from the gas 0.56 eV (77%) too low, the 5 splittings on the surface 0.29 eV (31%) too low and the 3 recombinations 0.28 eV (22%) too high. In rev-vdW-DF2, 29 differences between them of over 0.2 eV (0.87 on average) were 58% off, and 86% had the right sign. So rev-vdW-DF2 missed our pass mark (0.2 eV and 25%, with differences under 50% off and 85% right in sign). RPBE met it. Trends between faces are barely tested. No measured case had a halogen, a precursor or a large ligand, or was on Mo or a silicide.", "In all 26 whole reactions that were checked against tabulated enthalpies (of metal halides, carbonyls and RuO₄), all four methods put the way from the gaseous precursor to the film too far uphill, by a mean 1.6 to 1.9 eV a molecule (47% to 57% of the mean size). Their spread doesn't show this error, and how it's shared among the steps is unknown.", "That check is of clean faces. Among spectators only two values were checked, water's binding among O on Ru and CO's barrier to burning among O on Rh (with 0.44 of a layer, against the measured 0.5), and the mean absolute error was 0.18 eV (20% of the mean size) in rev-vdW-DF2, 0.33 (37%) in r²SCAN+rVV10, 0.18 (21%) in optB88-vdW and 0.27 (30%) in RPBE. These are too few for a pass.", "A lower arrangement may exist. A fragment that is no step's reactant has seldom had such a start.", "Of 161 random states and tops on covered faces, a search twice as long from another seed found one lower by over 0.1 eV for 29 (18%), by 1.12 eV at most, and only a higher one for 25. It found one for 1 of the 2 that had none.", "In 14 random cases with no spin in the narrower cells, VASP's r²SCAN+rVV10 gave the saddles' heights over their two ends within 0.008 eV of this program's on average (1.0% of their mean size), and 0.04 eV at worst."], "outcome": "The top is a saddle that was converged on DFT's forces, with a negative curvature along its mode. DFT relaxations from its two sides gave the structures before and after it. Those could stop at 0.05 eV/Å, so either may be a shelf and no true minimum.", "top_above_the_reactants_eV": {"covered": {"rev-vdW-DF2": 1.3, "r²SCAN+rVV10": 1.59, "optB88-vdW": 1.22, "RPBE": 1.31, "range": "0.37 eV, 27% of their mean size (0.37 eV without RPBE)"}, "clean": {"rev-vdW-DF2": 1.29, "r²SCAN+rVV10": 1.52, "optB88-vdW": 1.2, "RPBE": 1.47}}, "top_above_the_free_molecule_eV": {"covered": {"rev-vdW-DF2": 0.78, "r²SCAN+rVV10": 0.97, "optB88-vdW": 0.48, "RPBE": 1.56, "range": "1.08 eV, 114% of their mean size (0.49 eV without RPBE)", "signs": "agree"}, "clean": {"rev-vdW-DF2": 0.84, "r²SCAN+rVV10": 1.01, "optB88-vdW": 0.57, "RPBE": 1.66}}, "rise_of_the_top_from_the_clean_face_eV": {"rev-vdW-DF2": -0.07, "r²SCAN+rVV10": -0.04, "optB88-vdW": -0.09, "RPBE": -0.09, "range": "0.05 eV, of values near zero (0.05 eV without RPBE)", "signs": "agree"}, "rates": {"about": "By transition-state theory, at kT/h over the highest in free energy of the top and the two sides, with no tunnelling, diffusion or count of equivalent paths. Where two fragments meet, a constant is per site, and is to be multiplied by both coverages. The adsorbate's atoms vibrate harmonically on a rigid slab, with imaginary modes and those under 50 cm⁻¹ raised to that, which understates the entropy of what is loosely bound. They leave out the layer's own vibrations and the entropy of its arrangements. The products apart have no energy here, so no rise to them is counted.", "°C": [200, 300, 400], "forward": {"rev-vdW-DF2_zero_point_change_to_the_top_eV": -0.06, "rev-vdW-DF2_prefactor_over_the_top_at_300_°C_per_s": "5.5e+13", "log10_rate_constant_per_s": {"rev-vdW-DF2": [0.4, 2.8, 4.5], "r²SCAN+rVV10": [-2.6, 0.3, 2.3], "optB88-vdW": [1.2, 3.5, 5.1], "RPBE": [0.3, 2.7, 4.4], "range": [3.8, 3.2, 2.8], "range_without_RPBE": [3.8, 3.2, 2.8]}}, "from_the_gas": {"about": "Of an ideal gas that is trapped at every collision, and then either leaves or takes this step, on 15 sites a nm². It assumes a free way to where the path begins, which may be a ready hole in the layer, so the real chance may be orders of magnitude lower.", "collisions_per_site_and_s_at_10_Pa": [4000.0, 3600.0, 3300.0], "log10_chance_per_collision_if_the_way_in_is_free": {"rev-vdW-DF2": [-11.7, -10.1, -8.9], "r²SCAN+rVV10": [-13.7, -11.8, -10.3], "optB88-vdW": [-8.5, -7.5, -6.7], "RPBE": [-20.1, -17.0, -14.8], "range": [11.6, 9.5, 8.1], "range_without_RPBE": [5.2, 4.3, 3.6]}}}, "in_rev-vdW-DF2": {"apart": {"Ni(PF3)4*": "it lies clear of the slab"}, "along_the_path": {"before": {"eV_against_the_top_on_the_structures_mesh": -1.27, "parting_Ni1–P11_Å": 2.1, "bonded": "it lies clear of the slab"}, "top": {"eV_against_the_top_on_the_structures_mesh": 0.0, "parting_Ni1–P11_Å": 3.5, "bonded": "it lies clear of the slab"}, "after": {"eV_against_the_top_on_the_structures_mesh": -1.06, "parting_Ni1–P11_Å": 5.48, "bonded": "Ni to 1 Al; Ni to a spectator's H"}}, "at_the_top": {"bonds_to_the_slab_Å": "none, and the nearest contact is 3.10 Å", "own_bonds_Å": {"Ni1–P3": 2.08, "F2–P3": 1.58, "P3–F4": 1.59, "P3–F5": 1.58, "Ni1–P7": 2.08, "F6–P7": 1.59, "P7–F8": 1.58, "P7–F9": 1.59, "F10–P11": 1.59, "P11–F12": 1.59, "P11–F13": 1.6, "Ni1–P15": 2.09, "F14–P15": 1.58, "P15–F16": 1.58, "P15–F17": 1.58}, "bader_charge_e": -0.14, "bader_charges_e": {"Ni1": 0.08, "F2": -0.81, "P3": 2.32, "F4": -0.82, "F5": -0.79, "F6": -0.81, "P7": 2.32, "F8": -0.79, "F9": -0.8, "F10": -0.79, "P11": 2.35, "F12": -0.8, "F13": -0.8, "F14": -0.79, "P15": 2.35, "F16": -0.79, "F17": -0.79}, "work_function_eV": {"the_layer_alone": 4.53, "with_it": 4.81}, "wavenumbers_cm-1": "34i 8 9 15 19 24 32 35 39 42 45 47 50 54 57 65 75 81 142 145 155 192 201 201 244 303 313 317 329 331 339 342 349 354 359 448 477 480 496 769 778 780 794 801 805 806 814 820 829 834 873", "to_the_nearest_spectators_Å": ["F4–H(l) 2.95", "F4–H(l) 3.02", "P3–H(l) 3.03"], "structure_Å": "Ni1 0.00 0.00 4.26; F2 1.63 -2.58 3.18; P3 1.69 -1.10 3.74; F4 2.83 -0.55 2.77; F5 2.63 -1.37 4.98; F6 1.16 2.80 3.19; P7 0.13 2.08 4.16; F8 0.59 2.78 5.49; F9 -1.12 3.00 3.84; F10 -3.72 0.55 5.07; P11 -3.37 0.59 3.51; F12 -4.17 1.92 3.18; F13 -4.47 -0.46 3.03; F14 0.01 -1.79 6.81; P15 -0.92 -0.88 5.92; F16 -2.12 -1.90 5.74; F17 -1.52 -0.01 7.08; H(l) 3.73 -2.35 0.61; H(l) 1.46 1.13 0.68; H(l) 0.48 -1.09 0.97"}}, "notes": ["In RPBE the reactant lies above the free molecule at this structure, so barriers and rates from that state mean little there."], "run_times": ["a search for a fragment's layers with the learned potential PET-MAD (151 atoms): 2,914 s on 16 vCPUs (AMD EPYC).", "anneals by molecular dynamics, and relaxations with a learned potential, and not DFT (130 atoms): 34 s on one shared H100.", "relaxations with a learned potential, and not DFT (130 atoms): 1 s on one shared H100.", "rev-vdW-DF2 relaxation of a slab in our DFT code, 4 runs (130 atoms): 80 to 413 s each on 16 vCPUs (AMD EPYC, Intel Xeon).", "rev-vdW-DF2 single point on a slab in our DFT code, with a search for lower electronic states, 4 runs (130 to 147 atoms): 43 to 1,575 s each on 16 vCPUs (AMD EPYC, Intel Xeon).", "a search for a fragment's poses with the learned potential PET-MAD (129 atoms): 762 s on 16 vCPUs (AMD EPYC).", "a search for a step's saddles with the learned potential PET-MAD, 2 runs (129 to 147 atoms): 4,043 to 6,511 s each on 16 vCPUs (AMD EPYC).", "a search for a fragment's poses among spectators with the learned potential PET-MAD (147 atoms): 623 s on 16 vCPUs (Intel Xeon).", "rev-vdW-DF2 search for a saddle and its ends in our DFT code, with the learned potential PET-MAD choosing the steps (147 atoms): 2,899 s on 16 vCPUs (AMD EPYC).", "r²SCAN+rVV10 single point on a slab in our DFT code, with a search for lower electronic states, 2 runs (130 to 147 atoms): 270 to 519 s each on 16 vCPUs (AMD EPYC, Intel Xeon).", "optB88-vdW single point on a slab in our DFT code, with a search for lower electronic states, 2 runs (130 to 147 atoms): 119 to 133 s each on 16 vCPUs (Intel Xeon).", "RPBE single point on a slab in our DFT code, with a search for lower electronic states, 2 runs (130 to 147 atoms): 71 to 109 s each on 16 vCPUs (AMD EPYC, Intel Xeon).", "rev-vdW-DF2 force constants of an adsorbate by finite differences in our DFT code, 3 runs (147 atoms): 881 to 1,194 s each on 16 vCPUs (AMD EPYC, Intel Xeon)."]}